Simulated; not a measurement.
{"formula": "LaAu4Al4", "space_group": "P4_2/nmc", "property": "orbital make-up of the electronic states", "method": {"name": "r²SCAN, with Löwdin's projections of the states", "program": "our DFT code", "known_error": "In our tests on 61 crystals, our DFT code and VASP agreed within 0.05 eV on a centre and 1 point on a share nine times in ten, but another choice of orbitals often changes a share by 10 to 60% of itself, and typically moves a centre by 0.1 eV, or by 0.3 for an early metal's d and 0.7 for a metal's p."}, "notes": ["Our DFT code projects the states on free atoms' orbitals, made orthogonal by Löwdin's method, and our own script averages over energy, so counts and shares are approximate.", "A shell's centre is the mean energy of the middle 80% of its filled states, over all its element's atoms, and its marks are the means around their 10% and 90% points. Its count includes its share of the bonds, so a formally empty shell has one too.", "Energies are from the Fermi level, and states are counted down to −12 eV, or −17 for La 5d and Al 3p. A shell may have gaps between its marks, so its centre is a mean and needn't be a level. Weight in a distant band can pull a mark far out, and the centre too.", "Densities of states are of both spins, and are converged to about 5%, except beside narrow peaks and in dips. Those at the Fermi level are averaged over about 0.1 eV, so beside a steep edge they take in its tail.", "The rest of the states lies in shells that aren't named, such as most elements' outer s, or in no orbital, as between the atoms. Most metals' empty p shells aren't projected on, so their neighbours' counts and shares take in part of that weight.", "The d shell of La is wide enough to take in part of the neighbours' states, so its weight in the filled states and at the Fermi level can be too high.", "The f shell of La is empty in the free atom, so its count is mixed in from other states, and its weight in the filled states and at the Fermi level depends much on the projection.", "These states are calculated without spin–orbit coupling, which would split Au 5d."], "values": {"filled_shells": {"La 5d": {"electrons_per_atom": 2.1, "centre_eV": -2.48, "lower_mark_eV": -6.9, "upper_mark_eV": -0.2}, "La 4f": {"electrons_per_atom": 0.2, "centre_eV": -2.04, "lower_mark_eV": -5.9, "upper_mark_eV": -0.2}, "Au 5d": {"electrons_per_atom": 9.6, "centre_eV": -5.53, "lower_mark_eV": -6.8, "upper_mark_eV": -4.0}, "Al 3p": {"electrons_per_atom": 2.4, "centre_eV": -3.68, "lower_mark_eV": -7.8, "upper_mark_eV": -0.5}}, "states_at_the_fermi_level_per_eV_per_atom": 0.38, "mean_states_per_eV_per_atom_in_ranges_from_the_fermi_level": {"−1.5 to 0 eV": 0.39, "−0.3 to 0 eV": 0.4, "0 to 0.3 eV": 0.34, "0 to 1.5 eV": 0.34}, "shares_at_the_fermi_level_percent": {"Al 3p": 43, "La 5d": 26, "Au 5d": 10, "La 4f": 3, "the rest": 18}, "states_at_the_fermi_level_per_eV_per_atom_of_its_element": {"La 5d": 0.86, "La 4f": 0.11, "Au 5d": 0.083, "Al 3p": 0.36}}, "structure": {"origin_choice": 2, "cell": {"a": 6.302, "c": 8.78}, "sites": [["La", "2a", 0.75, 0.25, 0.75], ["Au", "8g", 0.25, 0.031, 0.5631], ["Al", "8g", 0.25, 0.0213, 0.8561]], "relaxed_in": "r²SCAN", "starting_structure": "a calculated one from the Alexandria database"}, "ground_state": {"method": "r²SCAN", "program": "our DFT code", "energy_above_hull_meV_per_atom": 52, "magnetic_order": "none"}, "notes_on_the_results": {"notes": ["Within 1.5 eV of the Fermi level the density of states, per eV and atom and averaged over about 0.1 eV, is highest (0.75) at the upper end of that range. Within 1.5 eV of the Fermi level it is lowest (0.22) at +0.60 eV."]}, "run_times": {"this_property": ["Our DFT code, r²SCAN single point with density of states (18 atoms, 144 k-points, 968-point k-mesh for the density of states): 31 s on 16 vCPUs (AMD EPYC)."]}}